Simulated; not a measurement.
{"formula": "CoSc2SnO6", "space_group": "R3", "property": "band gap and magnetic moments under pressure", "method": {"name": "r²SCAN+U (U = 2.3 eV on Co), from cells of slightly less and more volume with the shape and atoms relaxed, at 0 K", "program": "dft", "known_error": "In our tests of r²SCAN on nine mostly stiff crystals without moments, the gap's dE/d ln V was on average 1.0 eV from the measured one and its dE/dP 7 meV per GPa, though a soft crystal's error per GPa can be many times that, and those tests say nothing of a magnet's slopes."}, "notes": ["The slopes leave out spin–orbit coupling, which can change them.", "The remaining notes are on the crystal's structure and ground state.", "In our tests on oxides, the gap in r²SCAN with a U missed measured ones by 0.5 eV on average, and was about as often too wide as too narrow.", "r²SCAN+U can choose the wrong magnetic order, or give one to a crystal that really has none."], "values": {"gap_slope_with_pressure_meV_per_GPa": 8.1, "gap_slope_with_log_volume_eV": -1.45, "least_direct_gap_slope_with_log_volume_eV": -1.27, "log_moment_slope_with_log_volume": 0.01, "hydrostatic_bulk_modulus_GPa": 179}, "structure": {"cell": {"a": 5.306, "c": 14.249}, "sites": [["Co", "3a", 0, 0, 0], ["Sc", "3a", 0, 0, 0.2145], ["Sc", "3a", 0, 0, 0.7143], ["Sn", "3a", 0, 0, 0.5064], ["O", "9b", 0.0072, 0.3091, 0.1094], ["O", "9b", 0.0387, 0.6692, 0.274]], "relaxed_in": "r²SCAN+U (U = 2.3 eV on Co)", "starting_structure": "a calculated one from the Alexandria database"}, "ground_state": {"method": "r²SCAN+U", "program": "dft", "energy_above_hull_meV_per_atom": 44, "band_gap_eV": 3.41, "band_gap_with_spin_orbit_eV": 3.4, "magnetic_order": "antiferromagnetic"}, "notes_on_the_results": {"notes": ["With 2% less and more volume (steps of 0.02 in ln V), and the shape and atoms relaxed, in the same magnetic order, the pressure changes by +3.73 and −3.42 GPa, which is a bulk modulus of 179 GPa. Each 1% of volume changes a by 0.27% and c by 0.45%.", "The r²SCAN+U gap changes by +28 meV when squeezed and by −31 meV when stretched, so dE/d ln V is −1.45 eV and dE/dP is 8.1 meV per GPa.", "The least direct gap changes by +24 meV when squeezed and by −27 meV when stretched, so its dE/d ln V is −1.27 eV and its dE/dP is 7.1 meV per GPa.", "The integral of the spin density's size, which is 0.30 μB per atom, changes by −0.03% when squeezed and by +0.02% when stretched, so d ln m/d ln V is 0.01."]}, "run_times": {"this_property": ["r²SCAN+U relaxation in a fixed cell, 5 runs (20 atoms, 196 k-points, spin-polarised): from 29 s (4 steps) to 48 s (5 steps) on 16 vCPUs, summing to 3.0 min.", "r²SCAN+U single point with band energies, 3 runs (20 atoms, 196 k-points, bands at 28 k-points, spin-polarised): 22 to 25 s each on 16 vCPUs, summing to 70 s.", "Together these used 66 vCPU-minutes."]}}